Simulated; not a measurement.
{"formula": "Bi2Se3", "space_group": "P2_1/m", "property": "surface energy and band edges", "of": {"face": "(1 0 0)", "termination": "Se, with BiSe at 1.25 Å beneath it as cut"}, "method": {"name": "r²SCAN+rVV10 on a slab, with HSE06 for the band edges that are marked so", "program": "dft", "known_error": "In our tests on ten faces, ionisation energies were on average 0.4 eV off in HSE06 and 0.8 in r²SCAN, and up to 1.1 and 1.7 too low (MgO), and seven faces' affinities 0.3 and 0.4 eV off on average, and up to 0.9 and 1.2; the surface energy is untested."}, "notes": ["The cut breaks 4.7 Bi–Se (3.06 Å) bonds per nm², for the two new faces together.", "The slab is bare and stoichiometric. A learned potential (PET-OMat) chose its cut and starting positions, from which r²SCAN+rVV10 relaxed it, with its middle held. A reconstruction may have been missed.", "The remaining notes are on the crystal's structure and ground state.", "Without spin–orbit coupling, the gap in r²SCAN+rVV10 of a compound of Pb, Bi or Po can be far wider than the real one, as it is in PbTe and Bi₂Te₃.", "With spin–orbit coupling a gap in r²SCAN+rVV10 is usually too narrow, so it needn't be nearer the real one than the gap without."], "structure": {"cell": {"a": 7.2, "b": 4.139, "c": 10.261, "beta": 88.39}, "sites": [["Bi", "2e", 0.0953, 0.25, 0.1455], ["Bi", "2e", 0.747, 0.25, 0.5175], ["Se", "2e", 0.0756, 0.25, 0.6666], ["Se", "2e", 0.4246, 0.25, 0.329], ["Se", "2e", 0.752, 0.25, 0.0148]], "relaxed_in": "r²SCAN+rVV10", "starting_structure": "a calculated one from the Alexandria database", "slab": {"atoms": 30, "thickness_A": 21.6, "surface_cell": {"a": 4.14, "b": 10.26, "gamma": 90.0}}}, "values": {"surface_energy_J_per_m2": 0.23, "ionisation_energy_eV": 5.64, "electron_affinity_eV": 4.52, "ionisation_energy_hse06_eV": 5.8, "electron_affinity_hse06_eV": 4.44, "gap_at_face_eV": 1.12, "tensile_surface_stress_averaged_over_directions_N_per_m": 0.0, "outer_atoms_move_out_from_slab_middle_A": {"Se": -0.02}}, "ground_state": {"method": "r²SCAN+rVV10", "program": "dft", "energy_above_hull_meV_per_atom": 13, "magnetic_order": "none"}, "notes_on_the_results": {"notes": ["The values leave out spin–orbit coupling, which takes the crystal's gap from 1.12 to 0.53 eV, and can move both band edges.", "The remaining notes are on the crystal's structure and ground state.", "The crystal lies 13 meV per atom above another structure of this formula, a measured one (COD 9011965) in space group R-3m."]}, "run_times": {"this_property": ["The learned potential PET-OMat, first guess at the structure, which DFT may not use (10 atoms): 15 s on 4 vCPUs (AMD EPYC).", "The learned potential PET-OMat, screening and relaxations of candidate slabs, 3 runs (at most 128 atoms): from 37 s (1 face) to 3.1 min (15 faces) on 16 vCPUs (AMD EPYC), summing to 4.6 min.", "r²SCAN+rVV10 relaxation in a fixed cell, 8 runs (cell with vacuum): from 19 s (20 atoms, 8 k-points, 5 steps) to 56 s (40 atoms, 12 k-points, 5 steps) on 16 vCPUs (AMD EPYC), summing to 4.3 min.", "r²SCAN+rVV10 single point, 6 runs: from 8 s (10 atoms, 40 k-points) to 48 s (20 atoms, 10 k-points, cell with vacuum) on 4 vCPUs, summing to 2.2 min.", "r²SCAN+rVV10 single point, 9 runs: from 9 s (10 atoms, 126 k-points) to 38 s (40 atoms, 21 k-points, cell with vacuum) on 16 vCPUs (AMD EPYC), summing to 3.0 min.", "r²SCAN+rVV10 single point with band energies, 4 runs (bands at 21 k-points, cell with vacuum): from 33 s (40 atoms, 10 k-points) to 67 s (40 atoms, 21 k-points) on 16 vCPUs (AMD EPYC), summing to 3.0 min.", "r²SCAN+rVV10 single point with band energies, 2 runs (10 atoms, bands at 1 k-point): 11 s (30 k-points) and 16 s (72 k-points) on 4 vCPUs (AMD EPYC).", "HSE06 single point with band energies (10 atoms, 72 k-points, bands at 7 k-points): 42 s on 16 vCPUs (AMD EPYC).", "HSE06 single point, 4 runs (cell with vacuum): from 34 s (20 atoms, 6 k-points) to 2.8 min (30 atoms, 8 k-points) on 16 vCPUs (AMD EPYC), summing to 4.9 min.", "Together these used 5.6 vCPU-hours.", "These runs were for 4 cuts of its faces together."]}}